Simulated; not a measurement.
{"material": "amorphous BeSiO₃ on 4H-SiC", "family": "amorphous insulators on GaN and silicon carbide", "design": {"channel": "4H-SiC", "host": "Be", "guest": "Si", "share": 0.5, "nitrogen": 0}, "what": "one periodic stack of amorphous BeSiO₃ and 4H-SiC(0001), with two interfaces", "formula": "Be24C120H24O84Si144", "method": "Quenched from the melt with the learned potential PET-MAD, and partly relaxed in r²SCAN with the channel's inner planes held. The barriers use this stack's line-up, HSE06 edges for the channel, and dielectric-dependent PBE0 edges for the vibrating glass. The channel is two mirrored halves, whose backs are capped with hydrogen and face each other across a gap.", "check_against_measurements": {"summary": "Barriers for holes were compared with 18 photoemission values from three groups, mostly of simple oxides on GaN. A change of insulator within one group's values was 0.63 eV off, against 1.03 eV for predicting no change, but among the metal oxides alone it was hardly better than predicting no change. Barriers for electrons failed the same check (1.6 eV off, no better than no change), and oxynitrides, the interface's own dipole and the other properties are unchecked.", "properties": {"barrier for holes": {"bar": "missed, with an error in a change of 0.63 eV, where 0.5 was allowed and predicting no change gives 1.03", "least_change_taken_as_resolved": "0.65 eV"}}, "failed": {"barrier for electrons": "an error in a change of 1.63 eV, against a bar of 0.50 and 1.60 for predicting no change"}}, "known_limit": "Against 12 measured cases on GaN and SiC, ten of this method's conduction edges were within about 0.8 eV, as often high as low. MgO's was about 3 eV too low, and that of an oxide of Al and Ti 1.5 eV too high. So a change in the barrier for electrons between insulators was no better than predicting none.", "caveats": ["By our own rule, a cell is partly crystallised if its cations' strongest Bragg peak is over half a perfect crystal's. Glassy ones have 0.15 to 0.4 of it, and some lie between.", "The hybrid's gaps of these glasses can miss those of real films by about 2 eV either way. Silica's is 9.9 eV against a measured 8.9 (Afanas'ev and Stesmans, 2000), and MgO's barriers on GaN are 2.3 eV for holes and 0.1 for electrons, against a measured 1.2 and 2.8 (Supardan and colleagues, 2019)."], "against_photoemission": "This very pair wasn't compared. In the check's SiO₂ on 4H-SiC, the insulator's conduction edge over the channel's valence edge is 0.13 eV above one group's measured value, and the barrier for holes is 0.88 eV above one group's measured value. This design may miss by another amount.", "quench_ps": 13.8, "partly_crystallised": false, "strongest_bragg_peak_of_the_cations": 0.302, "barriers_ev": {"electrons": 1.712, "holes": 4.133}, "r2scan_gap_at_one_k_point_ev": 2.32, "largest_force_left_ev_angstrom": 0.186, "structure_from_learned_potential": {"lattice_angstrom": [[9.228, 5.328, 0.0], [-9.228, 5.328, 0.0], [0.0, 0.0, 46.557]], "sites_fractional": [["Si", 0.9999, 0.4986, 0.5861], ["Si", 0.1665, 0.8313, 0.5877], ["Si", 0.0014, 0.0017, 0.5898], ["Si", 0.1673, 0.3328, 0.5891], ["Si", 0.3278, 0.6659, 0.5896], ["Si", 0.3416, 0.1711, 0.5905], ["Si", 0.5015, 0.507, 0.5886], ["Si", 0.6682, 0.8355, 0.588], ["Si", 0.4998, 0.9987, 0.5871], ["Si", 0.6663, 0.3334, 0.5858], ["Si", 0.8404, 0.6691, 0.5913], ["Si", 0.8331, 0.1685, 0.5873], ["C", 0.1648, 0.6647, 0.5737], ["C", 0.3342, 0.0019, 0.5752], ["C", 0.1703, 0.1667, 0.5769], ["C", 0.3322, 0.5005, 0.5757], ["C", 0.4987, 0.8307, 0.5751], ["C", 0.502, 0.3384, 0.5752], ["C", 0.6725, 0.6687, 0.5761], ["C", 0.8364, 0.0036, 0.575], ["C", 0.6667, 0.1666, 0.5737], ["C", 0.8335, 0.5023, 0.5748], ["C", 0.9998, 0.8352, 0.5759], ["C", 0.0018, 0.332, 0.5743], ["Si", 0.1666, 0.6663, 0.534], ["Si", 0.3332, 0.0005, 0.5347], ["Si", 0.1673, 0.1663, 0.5353], ["Si", 0.3328, 0.5001, 0.5349], ["Si", 0.4992, 0.8324, 0.5347], ["Si", 0.5, 0.3343, 0.5345], ["Si", 0.6683, 0.6668, 0.5351], ["Si", 0.8341, 0.0008, 0.5345], ["Si", 0.6666, 0.1663, 0.5337], ["Si", 0.8333, 0.5015, 0.5343], ["Si", 0.9992, 0.8334, 0.535], ["Si", 0.0008, 0.333, 0.5341], ["C", 0.1667, 0.5, 0.5211], ["C", 0.3333, 0.8333, 0.5211], ["C", 0.1667, 1.0, 0.5211], ["C", 0.3333, 0.3333, 0.5211], ["C", 0.5, 0.6667, 0.5211], ["C", 0.5, 0.1667, 0.5211], ["C", 0.6667, 0.5, 0.5211], ["C", 0.8333, 0.8333, 0.5211], ["C", 0.6667, 1.0, 0.5211], ["C", 0.8333, 0.3333, 0.5211], ["C", 0.0, 0.6667, 0.5211], ["C", 0.0, 0.1667, 0.5211], ["Si", 0.1667, 0.5, 0.4805], ["Si", 0.3333, 0.8333, 0.4805], ["Si", 0.1667, 1.0, 0.4805], ["Si", 0.3333, 0.3333, 0.4805], ["Si", 0.5, 0.6667, 0.4805], ["Si", 0.5, 0.1667, 0.4805], ["Si", 0.6667, 0.5, 0.4805], ["Si", 0.8333, 0.8333, 0.4805], ["Si", 0.6667, 1.0, 0.4805], ["Si", 0.8333, 0.3333, 0.4805], ["Si", 0.0, 0.6667, 0.4805], ["Si", 0.0, 0.1667, 0.4805], ["C", 0.1667, 0.6667, 0.4669], ["C", 0.3333, 0.0, 0.4669], ["C", 0.1667, 0.1667, 0.4669], ["C", 0.3333, 0.5, 0.4669], ["C", 0.5, 0.8333, 0.4669], ["C", 0.5, 0.3333, 0.4669], ["C", 0.6667, 0.6667, 0.4669], ["C", 0.8333, 0.0, 0.4669], ["C", 0.6667, 0.1667, 0.4669], ["C", 0.8333, 0.5, 0.4669], ["C", 0.0, 0.8333, 0.4669], ["C", 0.0, 0.3333, 0.4669], ["Si", 0.1667, 0.6667, 0.4264], ["Si", 0.3333, 0.0, 0.4264], ["Si", 0.1667, 0.1667, 0.4264], ["Si", 0.3333, 0.5, 0.4264], ["Si", 0.5, 0.8333, 0.4264], ["Si", 0.5, 0.3333, 0.4264], ["Si", 0.6667, 0.6667, 0.4264], ["Si", 0.8333, 0.0, 0.4264], ["Si", 0.6667, 0.1667, 0.4264], ["Si", 0.8333, 0.5, 0.4264], ["Si", 0.0, 0.8333, 0.4264], ["Si", 0.0, 0.3333, 0.4264], ["C", 1.0, 0.5, 0.413], ["C", 0.1667, 0.8333, 0.413], ["C", 0.0, 0.0, 0.413], ["C", 0.1667, 0.3333, 0.413], ["C", 0.3333, 0.6667, 0.413], ["C", 0.3333, 0.1667, 0.413], ["C", 0.5, 0.5, 0.413], ["C", 0.6667, 0.8333, 0.413], ["C", 0.5, 1.0, 0.413], ["C", 0.6667, 0.3333, 0.413], ["C", 0.8333, 0.6667, 0.413], ["C", 0.8333, 0.1667, 0.413], ["Si", 1.0, 0.5, 0.3723], ["Si", 0.1667, 0.8333, 0.3723], ["Si", 0.0, 0.0, 0.3723], ["Si", 0.1667, 0.3333, 0.3723], ["Si", 0.3333, 0.6667, 0.3723], ["Si", 0.3333, 0.1667, 0.3723], ["Si", 0.5, 0.5, 0.3723], ["Si", 0.6667, 0.8333, 0.3723], ["Si", 0.5, 1.0, 0.3723], ["Si", 0.6667, 0.3333, 0.3723], ["Si", 0.8333, 0.6667, 0.3723], ["Si", 0.8333, 0.1667, 0.3723], ["C", 0.1667, 0.6667, 0.3587], ["C", 0.3333, 0.0, 0.3587], ["C", 0.1667, 0.1667, 0.3587], ["C", 0.3333, 0.5, 0.3587], ["C", 0.5, 0.8333, 0.3587], ["C", 0.5, 0.3333, 0.3587], ["C", 0.6667, 0.6667, 0.3587], ["C", 0.8333, 0.0, 0.3587], ["C", 0.6667, 0.1667, 0.3587], ["C", 0.8333, 0.5, 0.3587], ["C", 0.0, 0.8333, 0.3587], ["C", 0.0, 0.3333, 0.3587], ["H", 0.1667, 0.6667, 0.3358], ["H", 0.3333, 0.0, 0.3358], ["H", 0.1667, 0.1667, 0.3358], ["H", 0.3333, 0.5, 0.3358], ["H", 0.5, 0.8333, 0.3358], ["H", 0.5, 0.3333, 0.3358], ["H", 0.6667, 0.6667, 0.3358], ["H", 0.8333, 0.0, 0.3358], ["H", 0.6667, 0.1667, 0.3358], ["H", 0.8333, 0.5, 0.3358], ["H", 0.0, 0.8333, 0.3358], ["H", 0.0, 0.3333, 0.3358], ["Si", 0.0028, 0.5022, 0.999], ["Si", 0.1579, 0.8291, 0.9979], ["Si", 0.9943, 0.0054, 0.9985], ["Si", 0.1695, 0.3384, 0.9992], ["Si", 0.3285, 0.6642, 1.0], ["Si", 0.3345, 0.1712, 0.9992], ["Si", 0.5004, 0.4996, 0.0017], ["Si", 0.658, 0.8295, 0.0023], ["Si", 0.5057, 0.0002, 0.9996], ["Si", 0.6665, 0.336, 0.0002], ["Si", 0.8318, 0.6718, 0.9982], ["Si", 0.838, 0.1738, 0.0003], ["C", 0.1652, 0.6694, 0.0137], ["C", 0.3325, 0.9997, 0.0103], ["C", 0.1653, 0.1675, 0.0123], ["C", 0.3355, 0.5016, 0.0142], ["C", 0.4949, 0.832, 0.0146], ["C", 0.4995, 0.3335, 0.0147], ["C", 0.6664, 0.6671, 0.014], ["C", 0.8278, 0.0004, 0.0134], ["C", 0.6687, 0.1706, 0.0132], ["C", 0.834, 0.5045, 0.012], ["C", 0.997, 0.8382, 0.0121], ["C", 0.0027, 0.3372, 0.0139], ["Si", 0.1663, 0.6672, 0.0538], ["Si", 0.3328, 0.9994, 0.0529], ["Si", 0.1663, 0.1666, 0.0534], ["Si", 0.3335, 0.5001, 0.0542], ["Si", 0.4986, 0.8329, 0.0545], ["Si", 0.4996, 0.3332, 0.0546], ["Si", 0.6669, 0.6665, 0.0544], ["Si", 0.8327, 0.0002, 0.054], ["Si", 0.6673, 0.1676, 0.0539], ["Si", 0.8338, 0.5012, 0.0533], ["Si", 0.9994, 0.8342, 0.0533], ["Si", 0.0007, 0.3345, 0.054], ["C", 0.1667, 0.5, 0.0675], ["C", 0.3333, 0.8333, 0.0675], ["C", 0.1667, 1.0, 0.0675], ["C", 0.3333, 0.3333, 0.0675], ["C", 0.5, 0.6667, 0.0675], ["C", 0.5, 0.1667, 0.0675], ["C", 0.6667, 0.5, 0.0675], ["C", 0.8333, 0.8333, 0.0675], ["C", 0.6667, 1.0, 0.0675], ["C", 0.8333, 0.3333, 0.0675], ["C", 0.0, 0.6667, 0.0675], ["C", 0.0, 0.1667, 0.0675], ["Si", 0.1667, 0.5, 0.1082], ["Si", 0.3333, 0.8333, 0.1082], ["Si", 0.1667, 1.0, 0.1082], ["Si", 0.3333, 0.3333, 0.1082], ["Si", 0.5, 0.6667, 0.1082], ["Si", 0.5, 0.1667, 0.1082], ["Si", 0.6667, 0.5, 0.1082], ["Si", 0.8333, 0.8333, 0.1082], ["Si", 0.6667, 1.0, 0.1082], ["Si", 0.8333, 0.3333, 0.1082], ["Si", 0.0, 0.6667, 0.1082], ["Si", 0.0, 0.1667, 0.1082], ["C", 0.1667, 0.6667, 0.1217], ["C", 0.3333, 0.0, 0.1217], ["C", 0.1667, 0.1667, 0.1217], ["C", 0.3333, 0.5, 0.1217], ["C", 0.5, 0.8333, 0.1217], ["C", 0.5, 0.3333, 0.1217], ["C", 0.6667, 0.6667, 0.1217], ["C", 0.8333, 0.0, 0.1217], ["C", 0.6667, 0.1667, 0.1217], ["C", 0.8333, 0.5, 0.1217], ["C", 0.0, 0.8333, 0.1217], ["C", 0.0, 0.3333, 0.1217], ["Si", 0.1667, 0.6667, 0.1623], ["Si", 0.3333, 0.0, 0.1623], ["Si", 0.1667, 0.1667, 0.1623], ["Si", 0.3333, 0.5, 0.1623], ["Si", 0.5, 0.8333, 0.1623], ["Si", 0.5, 0.3333, 0.1623], ["Si", 0.6667, 0.6667, 0.1623], ["Si", 0.8333, 0.0, 0.1623], ["Si", 0.6667, 0.1667, 0.1623], ["Si", 0.8333, 0.5, 0.1623], ["Si", 0.0, 0.8333, 0.1623], ["Si", 0.0, 0.3333, 0.1623], ["C", 1.0, 0.5, 0.1756], ["C", 0.1667, 0.8333, 0.1756], ["C", 0.0, 0.0, 0.1756], ["C", 0.1667, 0.3333, 0.1756], ["C", 0.3333, 0.6667, 0.1756], ["C", 0.3333, 0.1667, 0.1756], ["C", 0.5, 0.5, 0.1756], ["C", 0.6667, 0.8333, 0.1756], ["C", 0.5, 1.0, 0.1756], ["C", 0.6667, 0.3333, 0.1756], ["C", 0.8333, 0.6667, 0.1756], ["C", 0.8333, 0.1667, 0.1756], ["Si", 1.0, 0.5, 0.2163], ["Si", 0.1667, 0.8333, 0.2163], ["Si", 0.0, 0.0, 0.2163], ["Si", 0.1667, 0.3333, 0.2163], ["Si", 0.3333, 0.6667, 0.2163], ["Si", 0.3333, 0.1667, 0.2163], ["Si", 0.5, 0.5, 0.2163], ["Si", 0.6667, 0.8333, 0.2163], ["Si", 0.5, 1.0, 0.2163], ["Si", 0.6667, 0.3333, 0.2163], ["Si", 0.8333, 0.6667, 0.2163], ["Si", 0.8333, 0.1667, 0.2163], ["C", 0.1667, 0.6667, 0.2299], ["C", 0.3333, 0.0, 0.2299], ["C", 0.1667, 0.1667, 0.2299], ["C", 0.3333, 0.5, 0.2299], ["C", 0.5, 0.8333, 0.2299], ["C", 0.5, 0.3333, 0.2299], ["C", 0.6667, 0.6667, 0.2299], ["C", 0.8333, 0.0, 0.2299], ["C", 0.6667, 0.1667, 0.2299], ["C", 0.8333, 0.5, 0.2299], ["C", 0.0, 0.8333, 0.2299], ["C", 0.0, 0.3333, 0.2299], ["H", 0.1667, 0.6667, 0.2529], ["H", 0.3333, 0.0, 0.2529], ["H", 0.1667, 0.1667, 0.2529], ["H", 0.3333, 0.5, 0.2529], ["H", 0.5, 0.8333, 0.2529], ["H", 0.5, 0.3333, 0.2529], ["H", 0.6667, 0.6667, 0.2529], ["H", 0.8333, 0.0, 0.2529], ["H", 0.6667, 0.1667, 0.2529], ["H", 0.8333, 0.5, 0.2529], ["H", 0.0, 0.8333, 0.2529], ["H", 0.0, 0.3333, 0.2529], ["O", 0.2241, 0.8427, 0.7136], ["O", 0.8293, 0.37, 0.668], ["Be", 0.023, 0.995, 0.6618], ["O", 0.4764, 0.5072, 0.8795], ["Be", 0.3797, 0.6401, 0.8487], ["Be", 0.6842, 0.3028, 0.846], ["Si", 0.8993, 0.0909, 0.9433], ["O", 0.8594, 0.1841, 0.9655], ["O", 0.9684, 0.4906, 0.7156], ["O", 0.508, 0.0071, 0.6218], ["Be", 0.2225, 0.7311, 0.6393], ["Si", 0.609, 0.4541, 0.8281], ["O", 0.5199, 0.1434, 0.6677], ["Be", 0.253, 0.5008, 0.9495], ["Si", 0.8287, 0.3336, 0.635], ["O", 0.6808, 0.6211, 0.823], ["Be", 0.2399, 0.4643, 0.7002], ["Si", 0.591, 0.6915, 0.8885], ["O", 0.9643, 0.631, 0.7972], ["Be", 0.0726, 0.3847, 0.7944], ["O", 0.1686, 0.1814, 0.7678], ["Si", 0.5086, 0.5251, 0.6576], ["Si", 0.0673, 0.6814, 0.8853], ["O", 0.276, 0.5039, 0.917], ["Si", 0.3003, 0.4437, 0.8884], ["Si", 0.0176, 0.7168, 0.7681], ["O", 0.1882, 0.3734, 0.8103], ["O", 0.6121, 0.6758, 0.9211], ["O", 0.9951, 0.1787, 0.9155], ["Be", 0.0812, 0.6509, 0.9484], ["Be", 0.0792, 0.505, 0.7385], ["O", 0.9762, 0.0205, 0.9635], ["O", 0.1441, 0.6695, 0.7571], ["O", 0.6753, 0.3219, 0.622], ["O", 0.5906, 0.6785, 0.6745], ["O", 0.9835, 0.0141, 0.8697], ["O", 0.2475, 0.5935, 0.7182], ["Si", 0.8749, 0.2251, 0.8328], ["Be", 0.96, 0.7661, 0.9385], ["O", 0.933, 0.8592, 0.9171], ["O", 0.0546, 0.8647, 0.6694], ["O", 0.8327, 0.6042, 0.6849], ["Be", 0.5328, 0.3947, 0.8878], ["O", 0.8287, 0.1883, 0.6232], ["Be", 0.8895, 0.5804, 0.717], ["O", 0.7016, 0.0414, 0.7625], ["O", 0.7416, 0.9871, 0.9286], ["O", 0.8581, 0.6684, 0.6278], ["O", 0.6388, 0.3482, 0.7091], ["O", 0.1038, 0.0248, 0.7234], ["O", 0.905, 0.6726, 0.7424], ["O", 0.6288, 0.8, 0.9668], ["O", 0.3519, 0.139, 0.709], ["O", 0.6843, 0.8475, 0.6221], ["O", 0.2435, 0.5071, 0.8618], ["Si", 0.0437, 0.171, 0.8833], ["Si", 0.1732, 0.3214, 0.6585], ["Be", 0.7088, 0.438, 0.6817], ["O", 0.726, 0.1899, 0.8469], ["Si", 0.5232, 0.1849, 0.7035], ["O", 0.0974, 0.3945, 0.6776], ["Si", 0.0626, 0.014, 0.758], ["O", 0.1386, 0.1644, 0.6724], ["Be", 0.2057, 0.1782, 0.7055], ["O", 0.1584, 0.8101, 0.6214], ["O", 0.5241, 0.4966, 0.9654], ["O", 0.3685, 0.461, 0.769], ["O", 0.3607, 0.2042, 0.9642], ["O", 0.3761, 0.1951, 0.6246], ["O", 0.1578, 0.3241, 0.6245], ["Be", 0.5151, 0.2642, 0.6432], ["O", 0.5722, 0.4146, 0.6617], ["O", 0.0907, 0.3891, 0.7601], ["Si", 0.5835, 0.9005, 0.9441], ["O", 0.5991, 0.3728, 0.8601], ["O", 0.9924, 0.2635, 0.8602], ["O", 0.3232, 0.859, 0.6635], ["O", 0.5967, 0.9359, 0.668], ["O", 0.4622, 0.8396, 0.9208], ["Be", 0.9905, 0.4625, 0.6833], ["O", 0.0745, 0.6472, 0.6652], ["Si", 0.4852, 0.9798, 0.6554], ["O", 0.2315, 0.3306, 0.7199], ["Si", 0.6727, 0.8521, 0.6824], ["O", 0.2196, 0.2708, 0.8826], ["O", 0.9507, 0.3808, 0.8139], ["O", 0.9955, 0.7686, 0.8693], ["Si", 0.7841, 0.9894, 0.7854], ["O", 0.6689, 0.8482, 0.8005], ["O", 0.014, 0.5103, 0.9645], ["Be", 0.1789, 0.8154, 0.6796], ["O", 0.3185, 0.6485, 0.9655], ["O", 0.1054, 0.8965, 0.7704], ["O", 0.8391, 0.9302, 0.6699], ["O", 0.4324, 0.8367, 0.746], ["O", 0.2408, 0.7606, 0.8817], ["O", 0.4838, 0.7424, 0.8726], ["Si", 0.9152, 0.8491, 0.8833], ["O", 0.5148, 0.3439, 0.9175], ["Be", 0.8825, 0.4852, 0.8102], ["Si", 0.9477, 0.6949, 0.6586], ["Si", 0.2161, 0.3402, 0.7548], ["O", 0.647, 0.3345, 0.9651], ["O", 0.6624, 0.8812, 0.7163], ["O", 0.8763, 0.1165, 0.809], ["Si", 0.3576, 0.454, 0.8045], ["O", 0.983, 0.9976, 0.6255], ["O", 0.5633, 0.073, 0.7184], ["O", 0.4988, 0.5296, 0.6232], ["O", 0.0177, 0.6663, 0.9193], ["Be", 0.6118, 0.7097, 0.8153], ["O", 0.8999, 0.9695, 0.7657], ["O", 0.542, 0.9948, 0.9657], ["Si", 0.5091, 0.34, 0.9513], ["O", 0.7166, 0.3951, 0.8167], ["O", 0.7444, 0.7678, 0.8723], ["O", 0.1839, 0.3549, 0.965], ["Be", 0.6589, 0.6706, 0.9515], ["O", 0.3057, 0.6656, 0.6238], ["O", 0.4345, 0.6175, 0.8191], ["O", 0.4435, 0.3733, 0.8159], ["O", 0.9968, 0.523, 0.8694], ["O", 0.8169, 0.687, 0.9625], ["O", 0.9706, 0.4708, 0.6208], ["Be", 0.382, 0.7852, 0.8937], ["Si", 0.595, 0.9606, 0.7359], ["Be", 0.2283, 0.989, 0.7189], ["O", 0.1183, 0.7998, 0.9634], ["Be", 0.0765, 0.4471, 0.8627], ["O", 0.3396, 0.445, 0.6704], ["Si", 0.274, 0.7437, 0.7328], ["Be", 0.8246, 0.933, 0.6369]]}, "structure_after_r2scan": {"lattice_angstrom": [[9.228, 5.328, 0.0], [-9.228, 5.328, 0.0], [0.0, 0.0, 46.557]], "sites_fractional": [["Si", 0.9979, 0.4957, 0.5869], ["Si", 0.1664, 0.8308, 0.5878], ["Si", 0.0006, 0.9993, 0.5899], ["Si", 0.1661, 0.3306, 0.5894], ["Si", 0.3272, 0.665, 0.5899], ["Si", 0.3412, 0.1696, 0.5907], ["Si", 0.5, 0.5055, 0.5885], ["Si", 0.6674, 0.8336, 0.5883], ["Si", 0.4996, 0.9977, 0.5872], ["Si", 0.6664, 0.3319, 0.5866], ["Si", 0.8393, 0.6671, 0.591], ["Si", 0.8325, 0.1652, 0.5867], ["C", 0.1633, 0.6629, 0.5741], ["C", 0.3342, 0.0009, 0.5753], ["C", 0.1697, 0.1653, 0.5772], ["C", 0.3307, 0.4989, 0.5759], ["C", 0.4984, 0.8299, 0.5754], ["C", 0.5022, 0.3376, 0.5756], ["C", 0.671, 0.6671, 0.5762], ["C", 0.8355, 0.0007, 0.575], ["C", 0.666, 0.1655, 0.5739], ["C", 0.8328, 0.5003, 0.5751], ["C", 0.9995, 0.8337, 0.5759], ["C", 0.0017, 0.3308, 0.5746], ["Si", 0.1661, 0.6656, 0.5343], ["Si", 0.3332, 0.0004, 0.5348], ["Si", 0.1672, 0.166, 0.5354], ["Si", 0.3323, 0.4998, 0.535], ["Si", 0.4992, 0.8321, 0.5348], ["Si", 0.5003, 0.3342, 0.5347], ["Si", 0.6681, 0.6666, 0.5351], ["Si", 0.834, 0.0002, 0.5345], ["Si", 0.6664, 0.1662, 0.5338], ["Si", 0.8331, 0.501, 0.5344], ["Si", 0.9992, 0.8332, 0.535], ["Si", 0.001, 0.333, 0.5342], ["C", 0.1667, 0.5, 0.5211], ["C", 0.3333, 0.8333, 0.5211], ["C", 0.1667, 1.0, 0.5211], ["C", 0.3333, 0.3333, 0.5211], ["C", 0.5, 0.6667, 0.5211], ["C", 0.5, 0.1667, 0.5211], ["C", 0.6667, 0.5, 0.5211], ["C", 0.8333, 0.8333, 0.5211], ["C", 0.6667, 1.0, 0.5211], ["C", 0.8333, 0.3333, 0.5211], ["C", 0.0, 0.6667, 0.5211], ["C", 0.0, 0.1667, 0.5211], ["Si", 0.1667, 0.5, 0.4805], ["Si", 0.3333, 0.8333, 0.4805], ["Si", 0.1667, 1.0, 0.4805], ["Si", 0.3333, 0.3333, 0.4805], ["Si", 0.5, 0.6667, 0.4805], ["Si", 0.5, 0.1667, 0.4805], ["Si", 0.6667, 0.5, 0.4805], ["Si", 0.8333, 0.8333, 0.4805], ["Si", 0.6667, 1.0, 0.4805], ["Si", 0.8333, 0.3333, 0.4805], ["Si", 0.0, 0.6667, 0.4805], ["Si", 0.0, 0.1667, 0.4805], ["C", 0.1667, 0.6667, 0.4669], ["C", 0.3333, 0.0, 0.4669], ["C", 0.1667, 0.1667, 0.4669], ["C", 0.3333, 0.5, 0.4669], ["C", 0.5, 0.8333, 0.4669], ["C", 0.5, 0.3333, 0.4669], ["C", 0.6667, 0.6667, 0.4669], ["C", 0.8333, 0.0, 0.4669], ["C", 0.6667, 0.1667, 0.4669], ["C", 0.8333, 0.5, 0.4669], ["C", 0.0, 0.8333, 0.4669], ["C", 0.0, 0.3333, 0.4669], ["Si", 0.1667, 0.6667, 0.4264], ["Si", 0.3333, 0.0, 0.4264], ["Si", 0.1667, 0.1667, 0.4264], ["Si", 0.3333, 0.5, 0.4264], ["Si", 0.5, 0.8333, 0.4264], ["Si", 0.5, 0.3333, 0.4264], ["Si", 0.6667, 0.6667, 0.4264], ["Si", 0.8333, 0.0, 0.4264], ["Si", 0.6667, 0.1667, 0.4264], ["Si", 0.8333, 0.5, 0.4264], ["Si", 0.0, 0.8333, 0.4264], ["Si", 0.0, 0.3333, 0.4264], ["C", 1.0, 0.5, 0.413], ["C", 0.1667, 0.8333, 0.413], ["C", 0.0, 0.0, 0.413], ["C", 0.1667, 0.3333, 0.413], ["C", 0.3333, 0.6667, 0.413], ["C", 0.3333, 0.1667, 0.413], ["C", 0.5, 0.5, 0.413], ["C", 0.6667, 0.8333, 0.413], ["C", 0.5, 1.0, 0.413], ["C", 0.6667, 0.3333, 0.413], ["C", 0.8333, 0.6667, 0.413], ["C", 0.8333, 0.1667, 0.413], ["Si", 1.0, 0.5, 0.3723], ["Si", 0.1667, 0.8333, 0.3723], ["Si", 0.0, 0.0, 0.3723], ["Si", 0.1667, 0.3333, 0.3723], ["Si", 0.3333, 0.6667, 0.3723], ["Si", 0.3333, 0.1667, 0.3723], ["Si", 0.5, 0.5, 0.3723], ["Si", 0.6667, 0.8333, 0.3723], ["Si", 0.5, 1.0, 0.3723], ["Si", 0.6667, 0.3333, 0.3723], ["Si", 0.8333, 0.6667, 0.3723], ["Si", 0.8333, 0.1667, 0.3723], ["C", 0.1667, 0.6667, 0.3587], ["C", 0.3333, 0.0, 0.3587], ["C", 0.1667, 0.1667, 0.3587], ["C", 0.3333, 0.5, 0.3587], ["C", 0.5, 0.8333, 0.3587], ["C", 0.5, 0.3333, 0.3587], ["C", 0.6667, 0.6667, 0.3587], ["C", 0.8333, 0.0, 0.3587], ["C", 0.6667, 0.1667, 0.3587], ["C", 0.8333, 0.5, 0.3587], ["C", 0.0, 0.8333, 0.3587], ["C", 0.0, 0.3333, 0.3587], ["H", 0.1667, 0.6667, 0.3358], ["H", 0.3333, 0.0, 0.3358], ["H", 0.1667, 0.1667, 0.3358], ["H", 0.3333, 0.5, 0.3358], ["H", 0.5, 0.8333, 0.3358], ["H", 0.5, 0.3333, 0.3358], ["H", 0.6667, 0.6667, 0.3358], ["H", 0.8333, 0.0, 0.3358], ["H", 0.6667, 0.1667, 0.3358], ["H", 0.8333, 0.5, 0.3358], ["H", 0.0, 0.8333, 0.3358], ["H", 0.0, 0.3333, 0.3358], ["Si", 0.0002, 0.5015, 0.9985], ["Si", 0.1586, 0.8277, 0.9983], ["Si", 0.9945, 0.0026, 0.9992], ["Si", 0.1675, 0.3359, 0.9995], ["Si", 0.3244, 0.6618, 0.9996], ["Si", 0.3342, 0.1692, 0.9997], ["Si", 0.5008, 0.4971, 0.0018], ["Si", 0.657, 0.8266, 0.0022], ["Si", 0.5065, 0.9983, 0.9993], ["Si", 0.6666, 0.3334, 0.0012], ["Si", 0.8317, 0.6691, 0.0002], ["Si", 0.8389, 0.1719, 0.0003], ["C", 0.1638, 0.6676, 0.0139], ["C", 0.3333, 0.9981, 0.0102], ["C", 0.1647, 0.1657, 0.0124], ["C", 0.3353, 0.5007, 0.0135], ["C", 0.4932, 0.829, 0.0141], ["C", 0.4991, 0.3316, 0.0151], ["C", 0.6652, 0.6651, 0.0144], ["C", 0.8275, 0.9978, 0.0133], ["C", 0.6691, 0.1678, 0.0132], ["C", 0.8329, 0.5018, 0.0128], ["C", 0.9985, 0.8371, 0.0128], ["C", 0.0018, 0.3364, 0.0138], ["Si", 0.1662, 0.6668, 0.0538], ["Si", 0.3331, 0.999, 0.0529], ["Si", 0.1662, 0.1663, 0.0535], ["Si", 0.3336, 0.5003, 0.054], ["Si", 0.4979, 0.8322, 0.0543], ["Si", 0.4996, 0.333, 0.0547], ["Si", 0.6664, 0.6661, 0.0546], ["Si", 0.8323, 0.9997, 0.054], ["Si", 0.6674, 0.1669, 0.0539], ["Si", 0.8337, 0.5005, 0.0536], ["Si", 0.0, 0.8342, 0.0536], ["Si", 0.0005, 0.3344, 0.0538], ["C", 0.1667, 0.5, 0.0675], ["C", 0.3333, 0.8333, 0.0675], ["C", 0.1667, 1.0, 0.0675], ["C", 0.3333, 0.3333, 0.0675], ["C", 0.5, 0.6667, 0.0675], ["C", 0.5, 0.1667, 0.0675], ["C", 0.6667, 0.5, 0.0675], ["C", 0.8333, 0.8333, 0.0675], ["C", 0.6667, 1.0, 0.0675], ["C", 0.8333, 0.3333, 0.0675], ["C", 0.0, 0.6667, 0.0675], ["C", 0.0, 0.1667, 0.0675], ["Si", 0.1667, 0.5, 0.1082], ["Si", 0.3333, 0.8333, 0.1082], ["Si", 0.1667, 1.0, 0.1082], ["Si", 0.3333, 0.3333, 0.1082], ["Si", 0.5, 0.6667, 0.1082], ["Si", 0.5, 0.1667, 0.1082], ["Si", 0.6667, 0.5, 0.1082], ["Si", 0.8333, 0.8333, 0.1082], ["Si", 0.6667, 1.0, 0.1082], ["Si", 0.8333, 0.3333, 0.1082], ["Si", 0.0, 0.6667, 0.1082], ["Si", 0.0, 0.1667, 0.1082], ["C", 0.1667, 0.6667, 0.1217], ["C", 0.3333, 0.0, 0.1217], ["C", 0.1667, 0.1667, 0.1217], ["C", 0.3333, 0.5, 0.1217], ["C", 0.5, 0.8333, 0.1217], ["C", 0.5, 0.3333, 0.1217], ["C", 0.6667, 0.6667, 0.1217], ["C", 0.8333, 0.0, 0.1217], ["C", 0.6667, 0.1667, 0.1217], ["C", 0.8333, 0.5, 0.1217], ["C", 0.0, 0.8333, 0.1217], ["C", 0.0, 0.3333, 0.1217], ["Si", 0.1667, 0.6667, 0.1623], ["Si", 0.3333, 0.0, 0.1623], ["Si", 0.1667, 0.1667, 0.1623], ["Si", 0.3333, 0.5, 0.1623], ["Si", 0.5, 0.8333, 0.1623], ["Si", 0.5, 0.3333, 0.1623], ["Si", 0.6667, 0.6667, 0.1623], ["Si", 0.8333, 0.0, 0.1623], ["Si", 0.6667, 0.1667, 0.1623], ["Si", 0.8333, 0.5, 0.1623], ["Si", 0.0, 0.8333, 0.1623], ["Si", 0.0, 0.3333, 0.1623], ["C", 1.0, 0.5, 0.1756], ["C", 0.1667, 0.8333, 0.1756], ["C", 0.0, 0.0, 0.1756], ["C", 0.1667, 0.3333, 0.1756], ["C", 0.3333, 0.6667, 0.1756], ["C", 0.3333, 0.1667, 0.1756], ["C", 0.5, 0.5, 0.1756], ["C", 0.6667, 0.8333, 0.1756], ["C", 0.5, 1.0, 0.1756], ["C", 0.6667, 0.3333, 0.1756], ["C", 0.8333, 0.6667, 0.1756], ["C", 0.8333, 0.1667, 0.1756], ["Si", 1.0, 0.5, 0.2163], ["Si", 0.1667, 0.8333, 0.2163], ["Si", 0.0, 0.0, 0.2163], ["Si", 0.1667, 0.3333, 0.2163], ["Si", 0.3333, 0.6667, 0.2163], ["Si", 0.3333, 0.1667, 0.2163], ["Si", 0.5, 0.5, 0.2163], ["Si", 0.6667, 0.8333, 0.2163], ["Si", 0.5, 1.0, 0.2163], ["Si", 0.6667, 0.3333, 0.2163], ["Si", 0.8333, 0.6667, 0.2163], ["Si", 0.8333, 0.1667, 0.2163], ["C", 0.1667, 0.6667, 0.2299], ["C", 0.3333, 0.0, 0.2299], ["C", 0.1667, 0.1667, 0.2299], ["C", 0.3333, 0.5, 0.2299], ["C", 0.5, 0.8333, 0.2299], ["C", 0.5, 0.3333, 0.2299], ["C", 0.6667, 0.6667, 0.2299], ["C", 0.8333, 0.0, 0.2299], ["C", 0.6667, 0.1667, 0.2299], ["C", 0.8333, 0.5, 0.2299], ["C", 0.0, 0.8333, 0.2299], ["C", 0.0, 0.3333, 0.2299], ["H", 0.1667, 0.6667, 0.2529], ["H", 0.3333, 0.0, 0.2529], ["H", 0.1667, 0.1667, 0.2529], ["H", 0.3333, 0.5, 0.2529], ["H", 0.5, 0.8333, 0.2529], ["H", 0.5, 0.3333, 0.2529], ["H", 0.6667, 0.6667, 0.2529], ["H", 0.8333, 0.0, 0.2529], ["H", 0.6667, 0.1667, 0.2529], ["H", 0.8333, 0.5, 0.2529], ["H", 0.0, 0.8333, 0.2529], ["H", 0.0, 0.3333, 0.2529], ["O", 0.2181, 0.8284, 0.7138], ["O", 0.826, 0.3266, 0.6692], ["Be", 0.0244, 0.9873, 0.6611], ["O", 0.5002, 0.4881, 0.8811], ["Be", 0.3769, 0.6483, 0.853], ["Be", 0.6586, 0.2584, 0.8432], ["Si", 0.9055, 0.087, 0.9435], ["O", 0.8661, 0.1804, 0.9655], ["O", 0.9573, 0.4589, 0.7171], ["O", 0.5083, 0.0069, 0.6219], ["Be", 0.2204, 0.7304, 0.6393], ["Si", 0.5806, 0.4171, 0.8291], ["O", 0.5196, 0.1413, 0.6684], ["Be", 0.2602, 0.4929, 0.9494], ["Si", 0.8271, 0.3207, 0.6355], ["O", 0.6579, 0.5859, 0.8255], ["Be", 0.2362, 0.4474, 0.7016], ["Si", 0.626, 0.6699, 0.8878], ["O", 0.9312, 0.5863, 0.7931], ["Be", 0.0548, 0.3706, 0.7945], ["O", 0.159, 0.1615, 0.7702], ["Si", 0.5002, 0.5244, 0.6572], ["Si", 0.1305, 0.6696, 0.8807], ["O", 0.3142, 0.4899, 0.9195], ["Si", 0.3239, 0.4251, 0.8904], ["Si", 0.0014, 0.6912, 0.7666], ["O", 0.1692, 0.3803, 0.8146], ["O", 0.6397, 0.6749, 0.921], ["O", 0.0016, 0.1653, 0.9151], ["Be", 0.1284, 0.6507, 0.9475], ["Be", 0.0756, 0.487, 0.7394], ["O", 0.9771, 0.0096, 0.9636], ["O", 0.1365, 0.6532, 0.757], ["O", 0.6754, 0.3187, 0.6233], ["O", 0.5854, 0.6749, 0.675], ["O", 0.0019, 0.9899, 0.8723], ["O", 0.2413, 0.5763, 0.7193], ["Si", 0.8677, 0.1966, 0.8334], ["Be", 0.9778, 0.784, 0.9479], ["O", 0.9689, 0.8309, 0.9182], ["O", 0.0472, 0.8562, 0.6701], ["O", 0.8323, 0.5861, 0.6834], ["Be", 0.5406, 0.3664, 0.8885], ["O", 0.8273, 0.1784, 0.6225], ["Be", 0.8886, 0.5579, 0.7148], ["O", 0.6883, 0.0196, 0.7648], ["O", 0.7481, 0.9814, 0.9291], ["O", 0.856, 0.6644, 0.6276], ["O", 0.6327, 0.3447, 0.7099], ["O", 0.1045, 0.0126, 0.7246], ["O", 0.9028, 0.6569, 0.7389], ["O", 0.6237, 0.7909, 0.9667], ["O", 0.351, 0.1279, 0.71], ["O", 0.6833, 0.8445, 0.6226], ["O", 0.2693, 0.4864, 0.8643], ["Si", 0.0545, 0.1504, 0.8835], ["Si", 0.1707, 0.3079, 0.6589], ["Be", 0.6825, 0.4464, 0.6845], ["O", 0.7211, 0.1639, 0.8484], ["Si", 0.5228, 0.1787, 0.7039], ["O", 0.0894, 0.3655, 0.6807], ["Si", 0.0549, 0.995, 0.7587], ["O", 0.1433, 0.1534, 0.6729], ["Be", 0.2067, 0.1666, 0.7064], ["O", 0.1599, 0.8137, 0.6216], ["O", 0.5287, 0.4922, 0.9655], ["O", 0.3516, 0.4422, 0.7731], ["O", 0.361, 0.2017, 0.9649], ["O", 0.3751, 0.1931, 0.625], ["O", 0.155, 0.3188, 0.6253], ["Be", 0.515, 0.2617, 0.6431], ["O", 0.5604, 0.4117, 0.6625], ["O", 0.0816, 0.3688, 0.7609], ["Si", 0.5882, 0.8971, 0.9437], ["O", 0.5806, 0.3281, 0.8594], ["O", 0.9971, 0.2354, 0.859], ["O", 0.3238, 0.86, 0.6639], ["O", 0.5954, 0.9355, 0.6686], ["O", 0.4701, 0.8367, 0.9197], ["Be", 0.9597, 0.3907, 0.6882], ["O", 0.0806, 0.6504, 0.664], ["Si", 0.4845, 0.9788, 0.6554], ["O", 0.2324, 0.3162, 0.7219], ["Si", 0.6706, 0.8502, 0.6824], ["O", 0.2308, 0.2508, 0.8843], ["O", 0.9179, 0.3409, 0.8118], ["O", 0.0577, 0.7684, 0.8701], ["Si", 0.7754, 0.9634, 0.7856], ["O", 0.669, 0.815, 0.7994], ["O", 0.0096, 0.5155, 0.9643], ["Be", 0.1756, 0.8079, 0.6791], ["O", 0.2987, 0.6424, 0.9646], ["O", 0.0847, 0.8696, 0.7719], ["O", 0.8367, 0.9282, 0.6702], ["O", 0.4251, 0.8256, 0.7457], ["O", 0.3057, 0.7419, 0.8685], ["O", 0.5311, 0.7346, 0.8724], ["Si", 0.9553, 0.8246, 0.8845], ["O", 0.5196, 0.3235, 0.9185], ["Be", 0.8454, 0.4397, 0.8062], ["Si", 0.9493, 0.6872, 0.6575], ["Si", 0.2087, 0.3207, 0.7566], ["O", 0.6489, 0.3295, 0.9662], ["O", 0.6588, 0.8756, 0.7165], ["O", 0.8663, 0.0815, 0.8109], ["Si", 0.3395, 0.4469, 0.8086], ["O", 0.982, 0.9944, 0.6258], ["O", 0.5657, 0.0719, 0.7203], ["O", 0.4934, 0.5276, 0.6232], ["O", 0.1316, 0.6578, 0.9146], ["Be", 0.5979, 0.6829, 0.8167], ["O", 0.8921, 0.9561, 0.7641], ["O", 0.5449, 0.9901, 0.9654], ["Si", 0.5117, 0.3331, 0.9519], ["O", 0.6799, 0.3524, 0.8143], ["O", 0.7842, 0.7256, 0.8738], ["O", 0.1799, 0.3494, 0.9653], ["Be", 0.666, 0.6662, 0.9521], ["O", 0.3051, 0.6649, 0.6242], ["O", 0.4258, 0.6124, 0.821], ["O", 0.4107, 0.3509, 0.8202], ["O", 0.0428, 0.5159, 0.8634], ["O", 0.8233, 0.6912, 0.9649], ["O", 0.9644, 0.4632, 0.6216], ["Be", 0.435, 0.7871, 0.8901], ["Si", 0.5893, 0.9506, 0.7367], ["Be", 0.2269, 0.9763, 0.7189], ["O", 0.1205, 0.7979, 0.9634], ["Be", 0.1055, 0.4213, 0.8574], ["O", 0.3334, 0.4405, 0.6711], ["Si", 0.2667, 0.7286, 0.7327], ["Be", 0.824, 0.9334, 0.637]]}, "definitions": "The barrier for holes is the channel's valence edge less the insulator's, and that for electrons is the insulator's conduction edge less the channel's. By our own rule, the glass's valence edge passes over one filled level for every 20 anions, which in oxides usually puts it 0.2 to 0.7 eV under the highest, and with nitrogen can put it further. Its conduction edge passes over up to as many empty levels that are spread over fewer than ten atoms.", "run_times": ["r²SCAN and HSE06 on the channel's crystal (8 atoms): 8 s on 16 vCPUs (Intel Xeon).", "melt, quench and vibrations of the glass with PET-MAD, 6 runs (130 atoms): 3,384 to 3,526 s each on 4 vCPUs (AMD EPYC).", "r²SCAN relaxation of the glass in the DFT code, 6 runs (130 atoms): 120 to 765 s each on 16 vCPUs (AMD EPYC, Intel Xeon).", "levels of the glass in the DFT code, once with HSE06 and twice with dielectric-dependent PBE0, 6 runs (130 atoms): 273 to 659 s each on 16 vCPUs (AMD EPYC, Intel Xeon).", "melt and quench of the insulator on the channel with PET-MAD, 10 runs (300 atoms): 1,298 to 2,126 s each on 16 vCPUs (AMD EPYC).", "r²SCAN relaxation of the stack in the DFT code, 10 runs (396 atoms): 150 to 310 s each on 16 vCPUs (AMD EPYC, Intel Xeon)."]}